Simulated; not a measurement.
{"formula": "LaY2Sn", "space_group": "Cmcm", "property": "orbital make-up of the electronic states", "method": {"name": "r²SCAN, with Löwdin's projections of the states", "program": "our DFT code", "known_error": "In our tests on 61 crystals, our DFT code and VASP agreed within 0.05 eV on a centre and 1 point on a share nine times in ten, but another choice of orbitals often changes a share by 10 to 60% of itself, and typically moves a centre by 0.1 eV, or by 0.3 for an early metal's d and 0.7 for a metal's p."}, "notes": ["Our DFT code projects the states on free atoms' orbitals, made orthogonal by Löwdin's method, and our own script averages over energy, so counts and shares are approximate.", "A shell's centre is the mean energy of the middle 80% of its filled states, over all its element's atoms, and its marks are the means around their 10% and 90% points. Its count includes its share of the bonds, so a formally empty shell has one too.", "Energies are from the Fermi level, and states are counted down to −12 eV, or −17 for La 5d, Y 4d, Sn 5s and Sn 5p. A shell may have gaps between its marks, so its centre is a mean and needn't be a level. Weight in a distant band can pull a mark far out, and the centre too.", "Densities of states are of both spins, and are converged to about 5%, except beside narrow peaks and in dips. Those at the Fermi level are averaged over about 0.1 eV, so beside a steep edge they take in its tail.", "The rest of the states lies in shells that aren't named, such as most elements' outer s, or in no orbital, as between the atoms. Most metals' empty p shells aren't projected on, so their neighbours' counts and shares take in part of that weight.", "The d shells of La and Y are wide enough to take in part of the neighbours' states, so their weight in the filled states and at the Fermi level can be too high.", "The f shell of La is empty in the free atom, so its count is mixed in from other states, and its weight in the filled states and at the Fermi level depends much on the projection.", "These states are calculated without spin–orbit coupling, which would split Sn 5p.", "The remaining notes are on the crystal's structure and ground state.", "r²SCAN can give a metal moments that are too large, or that the real one lacks, and can choose the wrong order."], "structure": {"cell": {"a": 4.724, "b": 23.015, "c": 4.821}, "sites": [["La", "4c", 0, 0.1955, 0.25], ["Y", "4c", 0, 0.5657, 0.25], ["Y", "4c", 0, 0.9412, 0.25], ["Sn", "4c", 0, 0.3416, 0.25]], "relaxed_in": "r²SCAN", "starting_structure": "a calculated one from the Alexandria database"}, "values": {"filled_shells": {"La 5d": {"electrons_per_atom": 2.0, "centre_eV": -1.41, "lower_mark_eV": -4.7, "upper_mark_eV": -0.2}, "La 4f": {"electrons_per_atom": 0.1, "centre_eV": -1.17, "lower_mark_eV": -3.2, "upper_mark_eV": -0.2}, "Y 4d": {"electrons_per_atom": 2.0, "centre_eV": -1.16, "lower_mark_eV": -3.1, "upper_mark_eV": -0.2}, "Sn 5s": {"electrons_per_atom": 1.4, "centre_eV": -7.2, "lower_mark_eV": -7.5, "upper_mark_eV": -6.0}, "Sn 5p": {"electrons_per_atom": 3.2, "centre_eV": -1.81, "lower_mark_eV": -2.9, "upper_mark_eV": -0.8}}, "states_at_the_fermi_level_per_eV_per_atom": 0.8, "mean_states_per_eV_per_atom_in_ranges_from_the_fermi_level": {"−1.5 to 0 eV": 0.96, "−0.3 to 0 eV": 0.81, "0 to 0.3 eV": 1.04, "0 to 1.5 eV": 1.25}, "shares_at_the_fermi_level_percent": {"Y 4d": 59, "La 5d": 22, "Sn 5p": 7, "La 4f": 2, "the rest": 10}, "states_at_the_fermi_level_per_eV_per_atom_of_its_element": {"La 5d": 0.71, "La 4f": 0.071, "Y 4d": 0.94, "Sn 5s": 0.015, "Sn 5p": 0.22}}, "ground_state": {"method": "r²SCAN", "program": "our DFT code", "energy_above_hull_meV_per_atom": 49, "magnetic_order": "ferromagnetic"}, "notes_on_the_results": {"notes": ["Within 1.5 eV of the Fermi level the density of states, per eV and atom and averaged over about 0.1 eV, is highest (1.84) at the upper end of that range. Within 1.5 eV of the Fermi level it is lowest (0.73) at −0.05 eV."]}, "run_times": {"this_property": ["Our DFT code, r²SCAN single point with density of states (16 atoms, 96 k-points, 588-point k-mesh for the density of states, spin-polarised): 3.6 min on 16 vCPUs (AMD EPYC)."]}}